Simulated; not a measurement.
{"formula": "AgRuO3", "space_group": "R-3c", "property": "lattice thermal conductivity", "of": {"temperature_K": 600}, "method": {"name": "the phonons' Boltzmann equation by relaxation times, with three-phonon and isotope scattering but none by spins, and wave-like tunnelling between branches, on forces from r²SCAN", "program": "The DFT code and phono3py 4.13, with our own scripts for the force constants", "known_error": "In our tests near 300 K, some in PBEsol, crystals that were too anharmonic for this method or had imaginary modes came out at 0.3 to 4 times the measured value."}, "notes": ["The crystal is taken as perfectly ordered, and any mixing of its elements on one kind of site, as in a solid solution, would usually lower the conductivity, and greatly if their masses differ widely.", "The forces are those of the antiferromagnetic state that was calculated, at 0 K. Heat that the spins carry is left out, and so is their scattering of phonons. That scattering would lower the lattice's part, above all where the spins are disordered. In our test at 300 K, MnF₂, MnO and MnTe, and NiO and Fe₂O₃ with a U, came out at 0.7 to 1.4 times their measured conductivities, but Cr₂O₃ at 3.4 times.", "Wavevectors q are in the reciprocal axes of the conventional cell.", "The remaining notes are on the crystal's structure and ground state.", "r²SCAN can choose the wrong magnetic order, or give one to a crystal that really has none."], "caution": "Some of these results are doubtful; see the notes after them.", "values": {"conductivity_W_per_m_K": null}, "structure": {"cell": {"a": 5.23, "c": 32.234}, "sites": [["Ag", "12c", 0, 0, 0.0694], ["Ru", "12c", 0, 0, 0.1687], ["O", "36f", 0.006, 0.3833, 0.0331]], "relaxed_in": "r²SCAN", "starting_structure": "a calculated one from the Open Quantum Materials Database"}, "ground_state": {"method": "r²SCAN", "program": "dft", "energy_above_hull_meV_per_atom": 0, "magnetic_order": "antiferromagnetic"}, "notes_on_the_results": {"notes": ["The conductivity isn't settled, since the fitted force constants give imaginary phonons, among them one of 3i cm⁻¹ at q = (0, 0, 1), a wave that triples the cell (in the Brillouin zone of R-3c), moving the atoms mostly perpendicular to c, with 41% of its kinetic energy on Ru, 39% on Ag and 19% on O, which may be the fit's error or a real instability.", "With the imaginary modes simply left out, phono3py gives 1.1 W/(m K) at 600 K, as a mean over directions, with principal values from 0.66 to 1.4. That is by relaxation times and tunnelling, and without four-phonon scattering. It may be far off, and counts as no value. In our test in DFT, five real crystals with modes of up to 110i cm⁻¹ came out at 0.3 to 1.9 times their measured conductivities.", "Its harmonic spectrum, by frozen waves, leaves it unsettled whether any mode is imaginary. The lowest came out at 4i cm⁻¹ at q = (0, 0, 3/2).", "The remaining notes are on the crystal's structure and ground state.", "Without a U, the gap in r²SCAN of a compound with moments on an open d shell can be several times too narrow.", "The ground state leaves out spin–orbit coupling, which is strong on Ru, and can change or remove the moments, and with them the order and any gap."]}, "run_times": {"this_property": ["Drawing of randomly displaced supercells: 1 s on 4 vCPUs (AMD EPYC).", "r²SCAN single point, 74 runs (spin-polarised): from 18 s (60 atoms, 2×2×2 k-mesh) to 96 s (100 atoms, 12 k-points) on 16 vCPUs (AMD EPYC), summing to 57 min.", "PBEsol+U single point, 9 runs (20 atoms, spin-polarised): from 7 s (25 k-points, light settings) to 39 s (200 k-points) on 4 vCPUs (AMD EPYC), summing to 3.0 min.", "PBEsol+U relaxation (20 atoms, 100 k-points, spin-polarised, 5 steps): 11 s on 16 vCPUs (AMD EPYC).", "PBEsol+U search for the lowest filling of the orbitals (20 atoms, 16 k-points, spin-polarised, light settings): 9 s on 4 vCPUs (AMD EPYC).", "PBEsol+U single point with band energies, 2 runs (20 atoms, 196 k-points, spin-polarised): 17 s (bands at 12 k-points) and 29 s (bands at 69 k-points) on 16 vCPUs (AMD EPYC).", "PBEsol+U DFPT permittivity and Born charges with their ground state (20 atoms, 196 k-points, further k-points of its own for the field's response, spin-polarised): 4.2 min on 16 vCPUs (AMD EPYC).", "phono3py, harmonic phonons, after a fit of force constants to given forces (20 atoms, 441 q-points): 81 s on 16 vCPUs (Intel Xeon).", "phono3py, phonon Boltzmann transport by relaxation times with three-phonon scattering, after a fit of force constants to given forces (20 atoms, 441 q-points): 3.9 min on 16 vCPUs (Intel Xeon).", "Together these used 18 vCPU-hours."]}}